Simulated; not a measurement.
{"formula": "AgMg2InTe4", "space_group": "I-42m", "property": "shifts of the vibrations at Γ with pressure", "method": {"name": "harmonic modes at Γ, from force constants by displacements in r²SCAN+rVV10, in cells with 2% less and more volume, with the shape and atoms relaxed", "program": "The DFT code, with our own scripts for the modes and their slopes", "known_error": "In our tests on 14 insulators without moments, half of 62 measured slopes, all under 10 cm⁻¹ per GPa, were met within 0.4, and nine in ten within 1.1."}, "notes": ["A Grüneisen parameter is −d ln ν/d ln V, and a slope is that times the frequency over the bulk modulus, both at zero pressure and 0 K.", "Under 50 cm⁻¹ neither a Grüneisen parameter nor a slope counts as a value, since a small error in the forces can change them much.", "In our tests, two codes' Grüneisen parameters differed by up to 0.15 for lines above 170 cm⁻¹, and mostly by up to 0.4 for those from 90 to 150, and none under 90 was compared. For a line near 90 cm⁻¹ that pressure softens fast, they were −5.9 and −4.4.", "Polar modes are taken at their transverse frequencies.", "The values leave out spin–orbit coupling.", "The remaining notes are on the crystal's structure and ground state.", "r²SCAN+rVV10 puts Cu's and Ag's filled d levels too high, so such a compound's gap is typically 0.6 to 1.1 eV too narrow, and can close.", "With spin–orbit coupling a gap in r²SCAN+rVV10 is usually too narrow, so it needn't be nearer the real one than the gap without."], "structure": {"cell": {"a": 6.484, "c": 12.718}, "sites": [["Ag", "2a", 0, 0, 0], ["Mg", "4d", 0, 0.5, 0.25], ["In", "2b", 0, 0, 0.5], ["Te", "8i", 0.2496, 0.2496, 0.1259]], "relaxed_in": "r²SCAN+rVV10", "starting_structure": "a calculated one from the Alexandria database"}, "values": {"highest_mode_slope_cm-1_per_GPa": 8.0, "highest_mode_gruneisen_parameter": 1.27, "least_gruneisen_parameter_of_modes_from_50_cm-1": -1.3, "modes": [{"frequency_cm-1": 37, "symmetry": "E", "allowed_in": "Raman and infrared", "gruneisen_parameter": null, "slope_cm-1_per_GPa": null, "kinetic_energy_and_motion": "Te 58%, Ag 32%"}, {"frequency_cm-1": 46, "symmetry": "B2", "allowed_in": "Raman and infrared", "gruneisen_parameter": null, "slope_cm-1_per_GPa": null, "kinetic_energy_and_motion": "Ag 43%, Te 33%, In 24%"}, {"frequency_cm-1": 62, "symmetry": "E", "allowed_in": "Raman and infrared", "gruneisen_parameter": -1.2, "slope_cm-1_per_GPa": -1.8, "kinetic_energy_and_motion": "Te 58%, In 28%"}, {"frequency_cm-1": 69, "symmetry": "B1", "allowed_in": "Raman", "gruneisen_parameter": -1.3, "slope_cm-1_per_GPa": -2.1, "kinetic_energy_and_motion": "Te 79%, Mg 21%"}, {"frequency_cm-1": 117, "symmetry": "A2", "allowed_in": "neither Raman nor infrared", "gruneisen_parameter": 1.3, "slope_cm-1_per_GPa": 3.8, "kinetic_energy_and_motion": "Te 100%"}, {"frequency_cm-1": 118, "symmetry": "A1", "allowed_in": "Raman", "gruneisen_parameter": 1.6, "slope_cm-1_per_GPa": 4.6, "kinetic_energy_and_motion": "Te 100%"}, {"frequency_cm-1": 120, "symmetry": "E", "allowed_in": "Raman and infrared", "gruneisen_parameter": 2.3, "slope_cm-1_per_GPa": 6.7, "kinetic_energy_and_motion": "Te 49%, Ag 47%; stretches Ag–Te"}, {"frequency_cm-1": 121, "symmetry": "B2", "allowed_in": "Raman and infrared", "gruneisen_parameter": 2.1, "slope_cm-1_per_GPa": 6.1, "kinetic_energy_and_motion": "Te 46%, Ag 43%; stretches Ag–Te"}, {"frequency_cm-1": 132, "symmetry": "A1", "allowed_in": "Raman", "gruneisen_parameter": 1.2, "slope_cm-1_per_GPa": 3.8, "kinetic_energy_and_motion": "Te 100%"}, {"frequency_cm-1": 166, "symmetry": "E", "allowed_in": "Raman and infrared", "gruneisen_parameter": 1.4, "slope_cm-1_per_GPa": 5.5, "kinetic_energy_and_motion": "In 55%, Te 45%"}, {"frequency_cm-1": 169, "symmetry": "B2", "allowed_in": "Raman and infrared", "gruneisen_parameter": 1.4, "slope_cm-1_per_GPa": 5.8, "kinetic_energy_and_motion": "Te 51%, In 49%"}, {"frequency_cm-1": 235, "symmetry": "B1", "allowed_in": "Raman", "gruneisen_parameter": 1.95, "slope_cm-1_per_GPa": 11.1, "kinetic_energy_and_motion": "Mg 79%, Te 21%; stretches Mg–Te"}, {"frequency_cm-1": 246, "symmetry": "E", "allowed_in": "Raman and infrared", "gruneisen_parameter": 1.81, "slope_cm-1_per_GPa": 10.8, "kinetic_energy_and_motion": "Mg 83%, Te 16%; stretches Mg–Te"}, {"frequency_cm-1": 253, "symmetry": "E", "allowed_in": "Raman and infrared", "gruneisen_parameter": 1.64, "slope_cm-1_per_GPa": 10.1, "kinetic_energy_and_motion": "Mg 93%; stretches Mg–Te"}, {"frequency_cm-1": 258, "symmetry": "B2", "allowed_in": "Raman and infrared", "gruneisen_parameter": 1.27, "slope_cm-1_per_GPa": 8.0, "kinetic_energy_and_motion": "Mg 93%; stretches Mg–Te"}], "bulk_modulus_GPa": 41, "percent_change_of_axes_for_1_percent_of_volume": {"a": 0.32, "c": 0.36}}, "ground_state": {"method": "r²SCAN+rVV10", "program": "dft", "energy_above_hull_meV_per_atom": 9, "magnetic_order": "none"}, "notes_on_the_results": {"notes": ["A separate calculation of its harmonic spectrum, by frozen waves, found no imaginary mode at its own wavevectors."]}, "run_times": {"this_property": ["r²SCAN+rVV10 relaxation in a fixed cell, 5 runs (8 atoms, 147 k-points): from 7 s (1 step) to 14 s (3 steps) on 16 vCPUs (AMD EPYC), summing to 52 s.", "r²SCAN+rVV10 finite-difference Γ-point phonons with their ground state, 3 runs (8 atoms, 75 k-points): 42 to 62 s each on 16 vCPUs, summing to 2.6 min.", "Together these used 55 vCPU-minutes."]}}